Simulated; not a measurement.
{"formula": "TlInSe2", "space_group": "I4/mcm", "property": "the elastic constants, and the bulk, shear and Young's moduli", "method": {"name": "small strains, starting from the crystal as relaxed in r²SCAN+rVV10", "program": "our DFT code", "run_in": "r²SCAN+rVV10", "as_run": ["Our DFT code strained the relaxed crystal, in r²SCAN+rVV10."], "in_general": "The cell is strained slightly along each independent direction, its atoms are relaxed, and the elastic constants are read from the stresses, in the ground state's own method and magnetic order. The moduli are Hill's means for a dense polycrystal at 0 K. They say how a perfect crystal gives at first, and nothing of when it yields or breaks. Our DFT code, VASP or ABINIT gives the forces and stresses, and our own scripts fit the constants to them. Outside our DFT code they also relax the atoms, and they correct VASP's stress for its cutoff."}, "notes": ["Our DFT code strained the relaxed crystal, in r²SCAN+rVV10."], "structure": {"cell": {"a": 8.06, "c": 6.859}, "sites": [["Tl", "4a", 0, 0, 0.25], ["In", "4b", 0, 0.5, 0.25], ["Se", "8h", 0.1736, 0.6736, 0]], "relaxed_in": "r²SCAN+rVV10", "starting_structure": "a measured one from the Crystallography Open Database"}, "values": {"bulk_modulus_in_GPa": 32, "shear_modulus_in_GPa": 16, "Young's_modulus_in_GPa": 42}, "notes_on_the_results": {"notes": ["Elastic constants in GPa (atoms relaxed under strains of about 1%, x along a and y in the plane of a and b): C₁₁ = 49.9, C₁₂ = 18.8, C₁₃ = 18.2, C₃₃ = 85.8, C₄₄ = 14.3, C₆₆ = 13.2.", "A polycrystal, by Hill's mean: bulk modulus 32.1 GPa, shear modulus 16.4 GPa, Young's modulus 42.0 GPa, Poisson's ratio 0.28."]}, "run_times": {"this_calculation": ["Our DFT code, r²SCAN+rVV10 relaxation in a fixed cell for the elastic constants, 5 runs (8 atoms, 256 k-points): from 9 s (1 step) to 68 s (4 steps) on 16 vCPUs, summing to 3.5 min."]}}